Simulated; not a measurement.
{"fragment": "Hf(CH3O)(MeCp)2", "formula": "HfC13H17O", "abbreviations": {"MeCp": "methylcyclopentadienyl, C6H7"}, "face": "HfSi(210)", "about": "Part of a network of reactions for the thermal atomic layer deposition of HfSi on itself. The slab was cut from the crystal at rev-vdW-DF2's lattice (a = 6.878, b = 3.778, c = 5.234 Å), and is 6.0 Å thick, with its lowest 42% of atoms held and Si outermost. In rev-vdW-DF2 it had the lowest surface energy of 39 endings of 9 low-index faces that aren't polar, each in its smallest cell, at chemical potentials midway between those of the film's equilibria with its two neighbouring solids. In rev-vdW-DF2's tests of this slab with Cl, CO and an adatom, a finer k-mesh than the energies' moved an energy of adsorption by up to 0.004 eV (0.2%), a wider cell (where the site was the same) by 0.009 eV (0.5%), and more held layers by 0.07 eV (4.1%), where the percentages are of those energies' mean size.", "method": "Plane-wave PAW DFT. rev-vdW-DF2 made the structures and vibrations, from starts that learned potentials proposed, and r²SCAN+rVV10, optB88-vdW and RPBE are single points on those structures. optB88-vdW is close kin to rev-vdW-DF2, so their agreement shows little, and RPBE has no dispersion, so it binds large fragments too weakly. A star marks what is adsorbed. Each fragment is alone in its cell on a clean face, where a film that grows is crowded and rough. Energies are electronic, with no zero-point energy unless they say so. The slab is Hf48Si48, with its lowest 40 atoms held, in a cell of 2.14 nm² by 25 Å, with a dipole correction. Its k-mesh is 2×2 shifted for structures and 2×2 shifted for energies, which are extrapolated from a Gaussian smearing of 0.2 eV. Each energy had a search for lower electronic states. rev-vdW-DF2's also tested for a magnet, and the other methods have spin only where it found one. Free molecules and solids were relaxed in rev-vdW-DF2 too, in cells and meshes of their own, and each method has one cutoff for them and the slab. Atoms count as bonded within 1.22 times the sum of their covalent radii plus 0.1 Å, and hollows of different stacking aren't told apart. Wavenumbers are with the slab held still, so by the reduced mass the stretch of a bond to one of its atoms is too low, by up to about half where that atom is much the lighter.", "search": "The learned potential PET-MAD relaxed 112 starts, which were made by docking it at random sites. It then tried 96 changes to the lowest. Another learned potential relaxed 144 more starts. DFT relaxed 4 of the proposed structures.", "known_errors": ["Against 9 binding energies of H, O and small molecules on Ru, Rh and Ir, derived from measurements, the mean absolute error was 0.33 eV (29% of the mean size) in rev-vdW-DF2, 0.49 (43%) in r²SCAN+rVV10, 0.33 (29%) in optB88-vdW and 0.29 (25%) in RPBE. In rev-vdW-DF2, all of them were too strong. RPBE's error is mostly that of NH₃ and two alkanes, which it binds too weakly or not at all. In rev-vdW-DF2, 7 differences between them of over 0.2 eV (0.61 on average) were 25% off, and 100% had the right sign. So rev-vdW-DF2 missed our pass mark (0.2 eV and 25%, with differences under 50% off and 85% right in sign). Trends between faces are barely tested. No measured case had a halogen, a precursor or a large ligand, or was on Mo or a compound.", "In all 26 whole reactions that were checked against tabulated enthalpies (of metal halides, carbonyls and RuO₄), all four methods put the way from the gaseous precursor to the film too far uphill, by a mean 1.6 to 1.9 eV a molecule (47% to 57% of the mean size). Their spread doesn't show this error, and how it's shared among the steps is unknown.", "A random 75 early fragments were searched again, about three times as hard and from another seed. In rev-vdW-DF2 that found a state over 0.1 eV lower (3% of a mean formation energy) in 6 of them, by at most 0.8 eV. The larger ones among them had had about 50 to 65 starts on PET-MAD, where later ones have 112."], "first_starts_that_became_something_else_on_PET-MAD": {"Hf([CH3][C]1[CH][CH][CH]([CH]2[CH][CH][C]([CH3])[CH]2)[CH]1)(CH3O)*": 1, "Hf(MeCp)2* + CH3O*": 1, "Hf(CH3C(CH)CHCHCH)(MeCp)* + CH3O*": 1, "Hf(cyclo[C(CH3)CHCHCHCHO(CH3)])(MeCp)*": 1, "others": 1}, "formation_energy_eV": {"reaction": "Hf(solid) + 13 CH4(g) + H2O(g) → Hf(CH3O)(MeCp)2* + 18.5 H2(g)", "rev-vdW-DF2": 8.61, "r²SCAN+rVV10": 9.93, "optB88-vdW": 8.29, "RPBE": 12.87, "range": "4.58 eV, 46% of their mean size (1.64 eV without RPBE)", "signs": "agree"}, "in_rev-vdW-DF2": {"bonded": "Hf to 1 Hf and 1 Si; O to 1 Hf", "bonds_to_the_slab_Å": {"Hf1–Si(s)": [2.69], "Hf1–Hf(s)": [3.42], "O32–Hf(s)": [2.15]}, "own_bonds_Å": {"Hf1–C6": 2.57, "C2–C6": 1.5, "Hf1–C7": 2.53, "C6–C7": 1.42, "Hf1–C9": 2.5, "C7–C9": 1.43, "Hf1–C11": 2.48, "C9–C11": 1.41, "Hf1–C13": 2.49, "C6–C13": 1.42, "C11–C13": 1.43, "Hf1–C19": 2.52, "C15–C19": 1.5, "Hf1–C20": 2.51, "C19–C20": 1.42, "Hf1–C22": 2.49, "C20–C22": 1.43, "Hf1–C24": 2.54, "C22–C24": 1.42, "Hf1–C26": 2.53, "C19–C26": 1.43, "C24–C26": 1.41, "Hf1–O32": 2.11, "C28–O32": 1.44}, "bader_charge_e": 0.1, "bader_charges_e": {"Hf1": 1.94, "C2": 0.03, "C6": -0.1, "C7": -0.19, "C9": -0.17, "C11": -0.15, "C13": -0.18, "C15": 0.03, "C19": -0.14, "C20": -0.14, "C22": -0.17, "C24": -0.13, "C26": -0.19, "C28": 0.47, "O32": -1.21}, "work_function_eV": {"clean": 4.4, "with_it": 3.52}, "d_band_centre_of_the_bonded_atoms_when_clean_eV": 1.36, "largest_move_of_a_slab_atom_Å": 0.22, "wavenumbers_cm-1": "41 45 50 65 72 82 91 101 138 141 159 174 182 188 219 240 255 265 269 280 297 313 322 328 342 348 427 590 596 601 604 622 626 777 786 789 809 825 841 851 867 882 891 932 936 951 969 983 992 1001 1007 1012 1024 1030 1056 1068 1127 1141 1201 1206 1220 1233 1340 1346 1352 1362 1379 1385 1392 1399 1412 1416 1420 1427 1439 1440 1452 1473 1477 2875 2908 2932 2951 2971 2981 2986 2990 2993 2998 3022 3105 3117 3121 3133 3145 3154", "poses_and_their_eV_above_it_on_the_structures_mesh": [["Hf to 1 Hf and 1 Si; O to 1 Hf", 0.0], ["Hf to 1 Hf and 1 Si; O to 1 Hf", 0.04], ["Hf to 1 Hf and 1 Si; O to 1 Hf", 0.07]], "structure_Å": "Hf1 0.00 0.00 2.58; C2 0.99 -3.42 3.44; H3 0.53 -3.71 2.48; H4 1.88 -4.05 3.58; H5 0.28 -3.65 4.25; C6 1.40 -1.98 3.45; C7 2.14 -1.34 2.42; H8 2.55 -1.86 1.55; C9 2.48 -0.02 2.85; H10 3.08 0.70 2.28; C11 1.93 0.17 4.13; H12 2.04 1.06 4.74; C13 1.23 -1.03 4.49; H14 0.71 -1.21 5.43; C15 0.35 3.51 3.08; H16 0.04 4.38 3.68; H17 1.39 3.28 3.34; H18 0.32 3.85 2.03; C19 -0.57 2.35 3.29; C20 -0.67 1.53 4.45; H21 -0.05 1.61 5.34; C22 -1.73 0.60 4.27; H23 -2.05 -0.15 4.99; C24 -2.34 0.88 3.02; H25 -3.18 0.35 2.57; C26 -1.63 1.93 2.42; H27 -1.93 2.49 1.52; C28 -2.03 -2.40 2.80; H29 -2.02 -3.45 2.46; H30 -3.06 -2.03 2.78; H31 -1.63 -2.35 3.83; O32 -1.21 -1.60 1.93; Hf(s) -1.29 -1.49 -0.22; Si(s) 0.50 0.54 -0.01"}, "run_times": ["a search for a fragment's poses with the learned potential PET-MAD (128 atoms): 1,168 s on 16 vCPUs (Intel Xeon).", "relaxations with a learned potential, and not DFT (128 atoms): 54 s on one shared H100.", "rev-vdW-DF2 relaxation of a slab, 5 runs (96 to 128 atoms): 89 to 1,268 s each on 16 vCPUs (AMD EPYC).", "rev-vdW-DF2 single point on a slab, with a search for lower electronic states, 3 runs (96 to 128 atoms): 130 to 941 s each on 16 vCPUs (AMD EPYC, Intel Xeon).", "r²SCAN+rVV10 single point on a slab, with a search for lower electronic states, 2 runs (96 to 128 atoms): 327 to 1,172 s each on 16 vCPUs (Intel Xeon).", "optB88-vdW single point on a slab, with a search for lower electronic states, 2 runs (96 to 128 atoms): 138 to 346 s each on 16 vCPUs (Intel Xeon).", "RPBE single point on a slab, with a search for lower electronic states, 2 runs (96 to 128 atoms): 66 to 72 s each on 16 vCPUs (AMD EPYC).", "rev-vdW-DF2 force constants of an adsorbate by finite differences in the DFT code, 6 runs (128 atoms): 1,260 to 4,927 s each on 16 vCPUs (AMD EPYC, Intel Xeon)."]}